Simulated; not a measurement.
{"formula": "Sc2VB6", "space_group": "P6/mmm", "property": "plasma frequency and Fermi velocity", "method": {"name": "r²SCAN", "program": "The DFT code and BoltzTraP2 26.3.1", "known_error": "In our tests on 28 metals, its plasma frequencies missed the measured ones by 13% in the median and were mostly too high, most of all in the magnets Fe and FeSn, at 1.7 and 2.6 times the measured."}, "notes": ["BoltzTraP2 interpolated the bands from 120 irreducible k-points. The sums over the Fermi surface are at 300 K, without spin–orbit coupling. The plasma frequency is Drude's, unscreened. All electrons are taken to have one mean free path λ, which isn't calculated. Correlations that make electrons heavier are left out.", "These are the figures of the magnetic order that is given, and can change much with that order."], "caution": "The crystal's structure or ground state is in some doubt; see the notes after the results.", "structure": {"cell": {"a": 5.326, "c": 3.382}, "sites": [["Sc", "2c", "1/3", "2/3", 0], ["V", "1a", 0, 0, 0], ["B", "6k", 0.3268, 0, 0.5]], "relaxed_in": "r²SCAN", "starting_structure": "a calculated one from the Alexandria database"}, "values": {"plasma_frequency_eV": 3.76, "rms_fermi_velocity_1e5_m_per_s": 5.5, "resistivity_times_mean_free_path_1e-16_ohm_m2": 19.9, "lowest_plasma_frequency_eV": 3.44, "highest_plasma_frequency_eV": 3.91, "resistivity_times_mean_free_path_along_best_axis_1e-16_ohm_m2": 18.0, "resistivity_times_mean_free_path_along_worst_axis_1e-16_ohm_m2": 25.5}, "ground_state": {"method": "r²SCAN", "program": "dft", "energy_above_hull_meV_per_atom": 12, "magnetic_order": "antiferromagnetic"}, "notes_on_the_results": {"notes": ["The plasma frequency is 3.91 eV in the ab plane and 3.44 along c, with a root mean square of 3.76. On their own k-mesh, these sums have 0.16 states per eV and atom at the Fermi level.", "The resistivity times λ is 18.0 × 10⁻¹⁶ Ω m² in the ab plane and 25.5 along c, with a harmonic mean of 19.9.", "The remaining notes are on the crystal's structure and ground state.", "Only some starts reach its moments, and DFT often gives such a metal moments that the real one lacks, so this one's may not be real."]}, "run_times": {"this_property": ["r²SCAN single point with band energies, 3 runs (18 atoms, 800 k-points, spin-polarised): from 14 s (bands at 48 k-points) to 25 s (bands at 320 k-points) on 16 vCPUs (AMD EPYC), summing to 57 s.", "BoltzTraP2, band interpolation and Boltzmann transport, 2 runs (18 atoms): 7 s (6 bands, 48 irreducible k-points) and 7 s (12 bands, 120 irreducible k-points) on 4 vCPUs (Intel Xeon).", "Together these used 16 vCPU-minutes."]}}